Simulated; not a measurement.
{"formula": "RbSrBeCl5", "space_group": "C2/c", "property": "effective masses", "method": {"name": "r²SCAN+rVV10 without spin–orbit coupling or phonons, as the bare bands' conductivity masses, averaged over each edge's carriers at 300 K", "program": "The DFT code and BoltzTraP2 26.3.1", "known_error": "We have no test on bands as narrow as its holes', whose masses depend strongly on the functional, and whose real carriers often hop as small polarons, while in our tests the electrons' masses of 12 semiconductors were 8% off HSE06's."}, "notes": ["A carrier's mass is the harmonic mean over directions.", "The distance to the next band is the least at one k-point, among the states within 0.1 eV of the edge.", "Coordinates of k are in the reciprocal axes of the conventional cell.", "The remaining notes are on the crystal's structure and ground state.", "The gap of a halide in r²SCAN+rVV10 is typically 25 to 35% too narrow, by our tests."], "values": {"electron_mass_mₑ": 0.49, "electron_masses_by_direction_mₑ": {"at 2° from c": 0.53, "across that direction": 0.48}, "electron_density_of_states_mass_mₑ": 0.48, "effective_density_of_conduction_states_at_300_K_per_cm3": 8.4e+18, "conduction_bottom_at": "Γ", "distance_to_the_next_conduction_band_eV": 0.61, "hole_mass_mₑ": 6.3, "hole_masses_by_direction_mₑ": {"at 20° from the normal to the bc plane": 3.1, "at 20° from c": 10, "along b": 18}, "hole_density_of_states_mass_mₑ": 6.3, "effective_density_of_valence_states_at_300_K_per_cm3": 3.9e+20, "valence_top_at": "zone-boundary point k = (0, 1, 0)", "distance_to_the_next_valence_band_eV": 0.0}, "structure": {"cell": {"a": 8.886, "b": 12.011, "c": 9.711, "beta": 113.99}, "sites": [["Rb", "4e", 0, 0.3608, 0.25], ["Sr", "4a", 0, 0, 0], ["Be", "4e", 0, 0.6897, 0.25], ["Cl", "4e", 0, 0.1051, 0.25], ["Cl", "8f", 0.1172, 0.2143, 0.6509], ["Cl", "8f", 0.1632, 0.4089, 0.9171]], "relaxed_in": "r²SCAN+rVV10", "starting_structure": "a calculated one from the Alexandria database"}, "ground_state": {"method": "r²SCAN+rVV10", "program": "dft", "energy_above_hull_meV_per_atom": 85, "magnetic_order": "none"}, "run_times": {"this_property": ["r²SCAN+rVV10 single point with band energies, 5 runs (16 atoms, 3×3×3 k-mesh): from 13 s (bands at 39 k-points) to 37 s (bands at 320 k-points) on 16 vCPUs (Intel Xeon), summing to 1.8 min.", "BoltzTraP2, band interpolation and Boltzmann transport (16 atoms, 12 bands, 358 irreducible k-points): 5 s on 4 vCPUs (Intel Xeon).", "Together these used 29 vCPU-minutes."]}}